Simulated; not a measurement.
{"formula": "Cd2PaPuO8", "space_group": "Cmmm", "property": "refractive index and optical absorption", "method": {"name": "r²SCAN by independent particles, moved to HSE06's gap, without excitons, local fields, phonons or spin–orbit coupling", "program": "dft", "known_error": "We have no test on magnets, and in our tests on 54 other crystals with direct gaps over 1.2 eV, it missed the refractive index measured below the gap by 3% on average."}, "notes": ["Spin–orbit coupling, which is left out, splits a partly filled f shell, and may change the gap and this spectrum markedly.", "The onsets share the error of HSE06's gap. We have no test on such magnets, and in our tests on four magnetic dioxides of actinides HSE06 missed the measured gap by 0.3 eV on average.", "The remaining notes are on the crystal's structure and ground state.", "Few compounds of Pa have been made, so a missing competing phase is likelier than usual.", "A partly filled 5f shell has several states in r²SCAN, and a calculation can end in one that is up to 0.1 eV per atom above the lowest, with another gap and another ranking of the magnetic orders.", "r²SCAN puts the filled 5f levels of plutonium too high and the empty ones too low, so the real gap may be much wider than r²SCAN's, as it was by 1.5 to 2 eV in our tests of three dioxides.", "With spin–orbit coupling a gap in r²SCAN is usually too narrow, so it needn't be nearer the real one than the gap without.", "r²SCAN can choose the wrong magnetic order, or give one to a crystal that really has none."], "caution": "The crystal's structure or ground state is in some doubt; see the notes after the results.", "values": {"refractive_index_at_long_wavelengths": 2.25, "electronic_permittivity": 5.08, "refractive_index_at_589_nm": 2.4, "refractive_index_at_589_nm_by_polarisation": {"along a": 2.42, "along b": 2.2, "along c": 2.56}, "birefringence_at_long_wavelengths": 0.29, "birefringence_at_589_nm": 0.356, "abbe_number": null, "onset_of_direct_absorption_at_1_per_μm_eV": 2.76, "onset_above_band_gap_eV": 0.22, "onset_of_direct_absorption_at_10_per_μm_eV": 3.19, "direct_absorption_at_589_nm_per_μm": 0, "efficiency_of_an_ideal_solar_cell_0.5_μm_thick_by_direct_absorption_percent": 7.7}, "structure": {"cell": {"a": 6.889, "b": 7.08, "c": 7.047}, "sites": [["Cd", "4k", 0, 0, 0.2496], ["Pa", "2b", 0.5, 0, 0], ["Pu", "2c", 0.5, 0, 0.5], ["O", "4g", 0.2081, 0, 0], ["O", "4h", 0.2239, 0, 0.5], ["O", "8n", 0, 0.3191, 0.2706]], "relaxed_in": "r²SCAN", "starting_structure": "a calculated one from the Alexandria database"}, "ground_state": {"method": "r²SCAN", "program": "dft", "energy_above_hull_meV_per_atom": 43, "magnetic_order": "antiferromagnetic"}, "notes_on_the_results": {"notes": ["Every transition is moved up by 1.09 eV, which makes the least direct gap 2.58 eV, as in HSE06. The band gap in HSE06 is 2.53 eV, and without phonons nothing is absorbed between the two.", "The transition across r²SCAN's least direct gap is forbidden or nearly so: its Kane energy 2|p|²/m is under 0.01 eV. No transition at that point up to 3.0 eV higher has a mean Kane energy of 1 eV.", "Some polarisation reaches 1 per μm at 2.72 eV, and at 2.93 eV all of them do, a spread of 0.20 eV. By axis, it is first reached at 2.76 eV along a, 2.72 eV along b and 2.93 eV along c.", "Up to 10 eV, the mean ε₂, smoothed by 0.1 eV, has 5 peaks, of which the lowest in energy and the most prominent are 4.0 at 3.5 eV, 4.9 at 6.4 eV, 4.9 at 7.1 eV and 4.3 at 8.0 eV.", "The mean index rises by 0.1619 from 656 to 486 nm, for an Abbe number of 8.6, which doesn't count, since the crystal absorbs at or near those wavelengths.", "Sunlight (AM1.5G) offers 5.8 mA/cm² above the band gap of 2.53 eV, of which a film 500 nm thick on a mirror, with no reflection at its front, absorbs 3.8. With only the radiative loss of a perfect absorber with that gap, a film's efficiency would be 7.7%.", "In a magnet one shift for all transitions is crude, and those within an ion's own shell, which colour many such crystals, are missing. With Pa and Pu, spin–orbit coupling could lower the edge by anything from almost nothing to about 1.2 eV, and no value from this spectrum is corrected for that. If p, d or f levels of Pa and Pu form a band edge, spin–orbit coupling mixes them, which can brighten a weak or forbidden transition, though not one that parity forbids, and can shrink the spread between polarisations. r²SCAN misplaces the f levels of Pa and Pu, so the transitions from or to them are unreliable.", "The remaining notes are on the crystal's structure and ground state.", "The ground state's moments on plutonium are the spins alone, without the orbital moments that spin–orbit coupling brings. The real moments on plutonium, and their order, may be quite different, or they may vanish."]}, "run_times": {"this_property": ["HSE06 single point with band energies, 2 runs (24 atoms, 24 k-points, bands at 5 k-points, spin-polarised): 5.7 to 5.8 min each on 16 vCPUs (AMD EPYC).", "PBEsol+U single point, 2 runs (24 atoms, 9 k-points, spin-polarised): 39 to 45 s each on 4 vCPUs (Intel Xeon).", "PBEsol+U search for the lowest filling of the orbitals (24 atoms, 9 k-points, spin-polarised, light settings): 62 s on 4 vCPUs (Intel Xeon).", "r²SCAN single point with independent-particle optics, 2 runs (24 atoms, 128 k-points, spin-polarised): 64 s (1 k-point for the optics, 80 empty bands) and 15 min (121 empty bands, k·p interpolation between the k-points) on 16 vCPUs.", "Together these used 7.5 vCPU-hours."]}}